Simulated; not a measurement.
{"formula": "Sr4LaFe4CrO15", "space_group": "Cm", "property": "effective masses", "method": {"name": "r²SCAN+U without spin–orbit coupling or phonons, as the bare bands' conductivity masses, averaged over each edge's carriers at 300 K", "program": "The DFT code and BoltzTraP2 26.3.1"}, "notes": ["A carrier's mass is the harmonic mean over directions.", "The distance to the next band is the least at one k-point, among the states within 0.1 eV of the edge.", "The moments are held in their order, which a real crystal may have lost at 300 K. Another order, even of nearly the same energy, can halve or double a heavy mass.", "Values are capped at 50 mₑ. A heavier mass is only rough, and the interpolation's noise can make it far too light.", "The calculated cell is nearly 10 copies of a smaller one. That folds the bands, so the next band can be the same one, brought from another wavevector.", "These masses can depend strongly on the U, and with the same U two codes differed by a quarter in one of our tests. Real carriers in such a crystal may hop as small polarons, which are left out.", "The remaining notes are on the crystal's structure and ground state.", "In our tests on oxides, the gap in r²SCAN with a U missed measured ones by 0.5 eV on average, and was about as often too wide as too narrow.", "r²SCAN+U can choose the wrong magnetic order, or give one to a crystal that really has none."], "caution": "Some of these results are doubtful; see the notes after them.", "values": {"electron_mass_mₑ": 1.5, "electron_masses_by_direction_mₑ": {"along b": 0.58, "normal to the bc plane": 6.0, "along c": 29}, "electron_density_of_states_mass_mₑ": 3.5, "effective_density_of_conduction_states_at_300_K_per_cm3": 1.7e+20, "distance_to_the_next_conduction_band_of_its_spin_eV": 0.11, "hole_mass_mₑ": 5.9, "hole_masses_by_direction_mₑ": {"along b": 2.0, "at 24° from the normal to the ab plane": "over 50", "at 4° from [10−1]": "over 50"}, "hole_density_of_states_mass_mₑ": 7.6, "effective_density_of_valence_states_at_300_K_per_cm3": 5.2e+20, "distance_to_the_next_valence_band_of_its_spin_eV": 0.08}, "structure": {"cell": {"a": 16.585, "b": 5.449, "c": 6.728, "beta": 106.21}, "sites": [["Sr", "2a", 0, 0, 0], ["Sr", "2a", 0.1975, 0, 0.8058], ["Sr", "2a", 0.394, 0, 0.5891], ["Sr", "2a", 0.6001, 0, 0.4133], ["La", "2a", 0.7965, 0, 0.2042], ["Fe", "2a", -0.0029, 0, 0.5104], ["Fe", "2a", 0.1938, 0, 0.3029], ["Fe", "2a", 0.6001, 0, 0.8945], ["Fe", "2a", 0.7972, 0, 0.7045], ["Cr", "2a", 0.4066, 0, 0.094], ["O", "2a", 0.0943, 0, 0.3943], ["O", "2a", 0.2876, 0, 0.2069], ["O", "2a", 0.4938, 0, 0.016], ["O", "2a", 0.7022, 0, 0.8186], ["O", "2a", 0.8927, 0, 0.5993], ["O", "4b", 0.045, 0.2523, 0.7066], ["O", "4b", 0.1461, 0.25, 0.1122], ["O", "4b", 0.2432, 0.2477, 0.4983], ["O", "4b", 0.346, 0.2404, 0.9189], ["O", "4b", 0.4358, 0.2421, 0.2948]], "relaxed_in": "r²SCAN+U (U = 2.5 eV on Fe and 1 eV on Cr)", "starting_structure": "a calculated one from the Materials Project"}, "ground_state": {"method": "r²SCAN+U", "program": "dft", "energy_above_hull_meV_per_atom": 44, "magnetic_order": "antiferromagnetic"}, "notes_on_the_results": {"notes": ["Holes: 1.98 mₑ along b, 240 at 24° from the normal to the ab plane and 650 at 4° from [10−1], with a harmonic mean of 5.87. Their density-of-states mass, with all bands and valleys, is 7.58 mₑ. At the edge's own wavevector, the next band of its spin lies 0.13 eV lower. Among the states within 0.1 eV of the edge, that vertical distance falls to about 0.08 eV.", "The gap of these bands, 0.64 eV, is well under HSE06's, 1.26, but HSE06 can overstate the gaps of such compounds, so either may be the nearer."], "on_the_method": {"known_error": "We have no test on magnets or on bands as narrow as its holes', whose masses depend strongly on the functional and the U, and whose real carriers often hop as small polarons."}}, "run_times": {"this_property": ["r²SCAN+U single point with band energies, 8 runs (50 atoms, 81 k-points, spin-polarised): from 66 s (bands at 2 k-points) to 6.8 min (bands at 229 k-points) on 16 vCPUs (AMD EPYC), summing to 39 min.", "BoltzTraP2, band interpolation and Boltzmann transport (50 atoms, 20 bands, 494 irreducible k-points): 9 s on 4 vCPUs (AMD EPYC).", "Together these used 10 vCPU-hours."]}}